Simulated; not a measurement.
{"film": "amorphous In–Ga–Zn oxide (In:Ga:Zn = 2:1:2)", "defect": "an oxygen vacancy", "method": "Plane-wave PAW DFT in VASP 6.6.1, with the potentials In_d, Ga_d_GW, Zn, O and H, at 450 eV, in a periodic amorphous cell of about 72 metal atoms, made self-consistent at the one k-point (¼, ¼, ¼). Each run begins with a rough one in PBEsol, which in a charged cell gives a BRMIX warning, as it starts from neutral atoms. Every run is a single point at a structure that r²SCAN relaxed in our DFT code, in a cell that a learned potential had quenched. A defect's structure is a minimum from a search about one site. It needn't be the lowest there, nor its charge the stable one. The cell has one defect for about 100 O, and a uniform background cancels any charge. Its O are matched to the perfect film's by the least movement, which also names any vacant site, and a distance from the defect is from the nearest of that site and its H. r²SCAN and LAK are meta-GGAs, and HSE06 is a screened hybrid. A shift is a core electron's binding energy, as XPS sees it, less its element's mean in the perfect cell. An initial-state shift has no hole, and is that of the depth of r²SCAN's 1s level, for the metals too. A shift with the hole comes from the cost in total energy of taking an electron from one atom's O 1s, In 3d, Ga 2p or Zn 2p shell and out of the cell, while the valence electrons relax, without spin, and the atoms and the other core electrons are held. That cost less the 1s level's depth is set against its mean over eight O, or two atoms of that metal, drawn at random from the perfect cell, and the difference is added to the initial-state shift. A defect's cell is aligned with the perfect one on the levels of the half of the atoms that lie furthest from the defect. The atoms described are any hydroxyl's O, the nearest metal to any H on metal and, where electrons are trapped, the nearby metal or pair of metals whose spheres gain most s electrons in r²SCAN. Beside an H, those must also match the metals that hold the electrons in our DFT code. If that leaves no O or no metal, the most changed one is added, which is that within 4 Å whose 1s level the defect moves most, up or down. In, Ga and Zn count as bonded to O within 2.65, 2.35 and 2.5 Å, and to H within 2.45, 2.2 and 2.25, and H to O within 1.3.", "film's_making": "The film is modelled by 7 cubic, periodic and stoichiometric cells of 161 atoms, with no surface and no hydrogen of their own. A learned potential cooled each from a melt, at 10 K/ps from 1,900 to 700 K, at no pressure. 1 more of this film's cells was dropped for beginning to crystallise. r²SCAN relaxed the cells to zero pressure, though a cube keeps a shear stress of about 1 GPa, and aged them: it put a vacancy (neutral, and +2) or a proton at each O, or a hydride beside each metal atom, relaxed, undid that and relaxed again, and kept any form that was over 0.04 eV lower with no O–O or metal–metal bond. A wider search can still find lower ones. A sputtered or ALD film isn't made so, and its structure may differ.", "known_errors": "An initial-state shift can have the wrong sign beside a defect: in our first 450 or so defects, r²SCAN's hole added 0.4 to 1.0 eV at a hydroxyl, and took 0.3 to 1.0 eV from a metal with trapped electrons, 0.2 ± 0.1 from a hydride's metal and 0.1 ± 0.2 from an O beside a vacancy. Beside a charged defect that was alone, with no free carriers, the shifts would be roughly 0.2 eV higher for each positive charge and lower for each negative one, which can be 100% of them, and that isn't added. The few drawn atoms leave the zero of the shifts with a hole unsure by about 0.04 eV, or 8% of a shift of 0.5 eV. In five defects' cells, a cutoff of 600 eV or four k-points moved r²SCAN's shifts by at most 0.01 eV, or 2% of their mean size. Between gases, such shifts were within about 5% of those of PySCF with all electrons, though each metal had only two or three gases. No larger cell was tried, and no second code has repeated a film.", "lab_check": "Against hydroxyls' measured O 1s shifts in eight crystalline hydroxides and oxyhydroxides, r²SCAN's were 14% (0.16 eV) off on average, mostly too small, which passes our bar of 25%. LAK's and HSE06's were 12% off. In amorphous InGaZnO₄, ZnGa₂O₄ and ZnAl₂O₄, seven separations of O 1s from a metal's line, less the same in that metal's own oxide, were 92% (0.23 eV) off in r²SCAN, which misses that bar, though the sources themselves scatter by 0.1 to 0.3 eV. The shifts of metal–metal bonds in GaSe and InSe had the right sign and were 33% too small, but are too few for a test. No shift at a vacancy or a hydride was checked.", "series": "XPS shifts: oxygen vacancies in amorphous In–Ga–Zn oxide (In:Ga:Zn = 2:1:2)", "cell": {"name": "cell 7, site 159", "atoms_with_no_defect": "In28 Ga14 Zn28 O91", "side_Å": 12.69, "film's_density_g/cm³": 6.03}, "charge": "+2", "metals_about_the_vacant_site_in_the_perfect_film": "In2GaZn", "atoms_within_4_Å_of_the_defect_or_described_below,_by_their_numbers_in_this_cell,_xyz_in_Å": "the vacant site: 0.00 0.00 0.00; Ga 34: -0.98 -0.44 1.16; O 108: 0.05 1.16 1.20; O 109: -0.95 -1.76 -0.18; Zn 69: 0.13 -1.10 -1.79; In 14: 0.95 2.41 -0.27; O 101: 1.92 -0.39 -1.99; In 1: 1.93 0.09 2.02; O 86: 0.09 -0.99 2.63; O 111: 2.57 1.13 0.31; O 98: -2.73 0.04 0.87; O 131: 0.11 2.53 -2.12; Zn 63: -1.41 2.31 2.00; O 78: -1.99 2.85 0.16; O 126: -0.42 0.05 -3.56; O 74: 3.08 -1.40 1.25; In 4: 3.54 -0.53 -0.73; O 140: 0.63 -2.97 -2.19; In 9: -3.40 -1.88 0.07; In 20: -0.14 -3.96 -0.43", "atoms": [{"line": "O 1s of atom 108", "is": "the most changed O within 4 Å", "neighbours_(and_how_many_O_each_metal_has)": "Ga at 1.90 Å (4 O), Zn at 2.02 Å (4 O), In at 2.13 Å (5 O), In at 2.32 Å (5 O)", "from_the_defect_Å": 1.67, "in_the_perfect_film": "Zn at 1.96 Å (5 O), Zn at 1.99 Å (5 O), In at 2.11 Å (6 O), In at 2.25 Å (6 O)", "moved_from_there_Å": 1.17, "initial-state_shift_in_r²SCAN_eV": 0.53, "of_which_the_change_from_the_perfect_film_eV": 0.89, "shift_with_the_hole_eV": {"r²SCAN": 0.45, "LAK": 0.46, "HSE06": 0.48}}, {"line": "Zn 2p of atom 69", "is": "the most changed metal within 4 Å", "neighbours": "O at 1.94, 1.98, 2.04 and 2.18 Å; nearest metal In at 3.04 Å", "from_the_defect_Å": 2.11, "in_the_perfect_film": "O at 1.90, 1.94, 1.95 and 2.17 Å; nearest metal In at 2.99 Å", "moved_from_there_Å": 0.42, "initial-state_shift_in_r²SCAN_eV": 0.46, "of_which_the_change_from_the_perfect_film_eV": 0.68, "shift_with_the_hole_eV": {"r²SCAN": 0.4, "LAK": 0.4, "HSE06": 0.46}}], "other_atoms_within_4_Å": {"columns": "the atom (and its neighbours), its distance from the defect in Å, its initial-state shift in r²SCAN, and the change in that from the perfect film, in eV", "rows": ["Ga 34 (4 O) 1.58 0.38 0.40", "O 109 (In2GaZn, was In2Ga) 2.00 0.50 0.49", "In 14 (5 O, was 6 O) 2.61 0.34 0.28", "O 101 (In2Zn) 2.80 -0.34 0.34", "In 1 (5 O, was 6 O) 2.80 0.11 0.37", "O 86 (In2GaZn) 2.82 0.54 0.12", "O 111 (In3Ga) 2.83 0.00 0.21", "O 98 (In2Ga, was InGaZn2) 2.87 -0.06 -0.12", "O 131 (In2GaZn) 3.31 -0.27 0.08", "Zn 63 (4 O, was 5 O) 3.37 0.31 0.61", "O 78 (In2Zn, was In3Zn) 3.48 -0.56 -0.02", "O 126 (In2GaZn) 3.59 0.55 0.06", "O 74 (In3) 3.61 -0.40 0.09", "In 4 (5 O) 3.65 -0.02 0.22", "O 140 (In2GaZn, was InGaZn) 3.74 -0.13 -0.06", "In 9 (5 O, was 4 O) 3.89 0.19 0.09", "In 20 (6 O) 3.98 -0.09 0.13"]}, "initial-state_shifts_in_r²SCAN_of_the_cell's_90_O": {"mean_change_from_the_perfect_film_of_the_11_within_4_Å_eV": 0.19, "greatest_eV": {"here": 1.0, "at_the_same_sites_in_the_perfect_film": 0.9}, "number_over_+0.8_eV": {"here": 2, "at_the_same_sites_in_the_perfect_film": 1}}, "rough_addition_to_the_shifts_beside_the_defect_if_it_were_alone,_with_no_background_or_free_carriers,_as_a_point_charge_in_the_film's_calculated_static_permittivity_eV": 0.4, "mean_seconds_for_one_hole_on_16_vCPUs,_with_the_last_two_starting_from_r²SCAN's_orbitals": {"the start in PBEsol": 215, "r²SCAN": 380, "LAK": 462, "HSE06": 2476}, "run_times": ["r²SCAN ground state, with core levels and field gradients, in VASP, 2 runs (160 to 161 atoms): 413 to 686 s each on 16 vCPUs (AMD EPYC).", "single points with a core hole in r²SCAN, then LAK, then HSE06, in VASP, 2 runs (160 atoms): 3,155 to 3,912 s each on 16 vCPUs (AMD EPYC, Intel Xeon).", "LAK ground state, with core levels and field gradients, in VASP (160 atoms): 854 s on 16 vCPUs (Intel Xeon).", "HSE06 ground state, with core levels and field gradients, in VASP (160 atoms): 2,802 s on 16 vCPUs (Intel Xeon)."]}